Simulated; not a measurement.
{"formula": "La4ZrN5", "space_group": "I4", "property": "plasma frequency and Fermi velocity", "method": {"name": "r²SCAN", "program": "The DFT code and BoltzTraP2 26.3.1", "known_error": "In our tests on 28 metals, its plasma frequencies missed the measured ones by 13% in the median and were mostly too high, most of all in the magnets Fe and FeSn, at 1.7 and 2.6 times the measured."}, "notes": ["BoltzTraP2 interpolated the bands from 168 irreducible k-points. The sums over the Fermi surface are at 300 K, without spin–orbit coupling. The plasma frequency is Drude's, unscreened. All electrons are taken to have one mean free path λ, which isn't calculated. Correlations that make electrons heavier are left out."], "values": {"plasma_frequency_eV": 2.77, "rms_fermi_velocity_1e5_m_per_s": 4.95, "resistivity_times_mean_free_path_1e-16_ohm_m2": 32.7, "lowest_plasma_frequency_eV": 2.56, "highest_plasma_frequency_eV": 3.16, "resistivity_times_mean_free_path_along_best_axis_1e-16_ohm_m2": 24.4, "resistivity_times_mean_free_path_along_worst_axis_1e-16_ohm_m2": 39.4}, "structure": {"cell": {"a": 8.08, "c": 5.281}, "sites": [["La", "8c", 0.1062, 0.2998, 0], ["Zr", "2a", 0, 0, 0.4601], ["N", "2a", 0, 0, 0.0699], ["N", "8c", 0.0907, 0.2699, 0.5005]], "relaxed_in": "r²SCAN", "starting_structure": "a calculated one from the Alexandria database"}, "ground_state": {"method": "r²SCAN", "program": "dft", "energy_above_hull_meV_per_atom": 19, "magnetic_order": "none"}, "notes_on_the_results": {"notes": ["The plasma frequency is 2.56 eV in the ab plane and 3.16 along c, with a root mean square of 2.77. On their own k-mesh, these sums have 0.21 states per eV and atom at the Fermi level.", "The resistivity times λ is 39.4 × 10⁻¹⁶ Ω m² in the ab plane and 24.4 along c, with a harmonic mean of 32.7."]}, "run_times": {"this_property": ["r²SCAN single point with band energies (10 atoms, 256 k-points, bands at 60 k-points): 22 s on 4 vCPUs (AMD EPYC).", "r²SCAN single point with band energies, 2 runs (10 atoms, 256 k-points): 16 s (bands at 168 k-points) and 25 s (bands at 320 k-points) on 16 vCPUs (AMD EPYC).", "BoltzTraP2, band interpolation and Boltzmann transport, 2 runs (10 atoms, 3 bands): 3 s (60 irreducible k-points) and 3 s (168 irreducible k-points) on 4 vCPUs (AMD EPYC).", "Together these used 13 vCPU-minutes."]}}